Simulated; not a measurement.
{"formula": "Ho2Zn17", "space_group": "R-3m", "property": "core-level shift in X-ray photoemission", "of": {"line": "Zn 2p", "reference": "zinc, in space group 194"}, "method": {"name": "r²SCAN without spin–orbit coupling, with a core electron lifted to the Fermi level on one atom in a supercell of 38 atoms, and the valence electrons relaxed (ΔSCF). Our own script subtracts the reference crystal's result", "program": "VASP 6.6.1", "known_error": "In our tests on 43 lines of metals it missed the measured shifts by 0.3 eV on average, and Pd's and Pt's in intermetallics were about 0.6 too high."}, "notes": ["The sites of Zn are numbered as the structure lists them, and a value without a site is the mean over its atoms.", "A positive shift is a higher binding energy than the reference's. The initial-state part is from the level's depth in the ground state, and the screening part is positive where the hole is screened less well than in the reference. Satellites, vibrations and surfaces are left out.", "The level's depth is from the crystal's own cell, and the screening part from two runs of the supercell with the same settings, with the hole and without. There the hole's atom is a species of its own, and the others may have softer PAW files.", "The reference was calculated at its measured structure.", "The remaining notes are on the crystal's structure and ground state.", "Ho is calculated as trivalent, with its 4f electrons held in the core, so their moment and levels are left out. Its PAW file is pslibrary's, regenerated with an added f projector that was set by agreement with VASP."], "values": {"binding_energy_from_the_fermi_level_eV": 1021.8, "binding_energy_shift_eV": 0.0, "initial_state_part_eV": 0.04, "screening_part_eV": -0.04, "binding_energy_from_the_fermi_level_by_site_eV": {"Zn1": 1021.67, "Zn2": 1021.91, "Zn3": 1021.82, "Zn4": 1021.77}, "binding_energy_shift_by_site_eV": {"Zn1": -0.13, "Zn2": 0.11, "Zn3": 0.02, "Zn4": -0.02}, "initial_state_part_by_site_eV": {"Zn1": -0.14, "Zn2": 0.19, "Zn3": 0.03, "Zn4": 0.03}, "screening_part_by_site_eV": {"Zn1": 0.01, "Zn2": -0.08, "Zn3": -0.01, "Zn4": -0.06}, "counted_from": "the Fermi level", "reference_counted_from": "the Fermi level"}, "structure": {"cell": {"a": 8.827, "c": 12.944}, "sites": [["Ho", "6c", 0, 0, 0.335], ["Zn", "6c", 0, 0, 0.0994], ["Zn", "9d", 0.5, 0, 0.5], ["Zn", "18f", 0.2967, 0, 0], ["Zn", "18h", 0.1622, 0.8378, 0.4862]], "relaxed_in": "r²SCAN", "starting_structure": "a measured one from the Crystallography Open Database"}, "ground_state": {"method": "r²SCAN", "program": "our DFT code", "energy_above_hull_meV_per_atom": 0, "magnetic_order_without_4f_moments": "none"}, "run_times": {"this_property": ["VASP, r²SCAN ground state with its core levels, 2 runs: 24 s (2 atoms, 8,750 k-points) and 4.2 min (19 atoms, 400 k-points) on 16 vCPUs.", "VASP, r²SCAN ΔSCF core-level binding energy from a ground state and a core-hole run, 5 runs: from 4.3 min (36 atoms, 4×4×4 k-mesh) to 16 min (38 atoms, 50 k-points) on 16 vCPUs, summing to 54 min.", "Together these used 16 vCPU-hours.", "Its runs, timed or not, include those on its reference."]}}